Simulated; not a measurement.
{"formula": "CaCo4Zn8", "space_group": "I4/mmm", "property": "orbital make-up of the electronic states", "method": {"name": "r²SCAN, with Löwdin's projections of the states", "program": "our DFT code", "known_error": "In our tests on 61 crystals, our DFT code and VASP agreed within 0.05 eV on a centre and 1 point on a share nine times in ten, but another choice of orbitals often changes a share by 10 to 60% of itself, and typically moves a centre by 0.1 eV, or by 0.3 for an early metal's d and 0.7 for a metal's p."}, "notes": ["Our DFT code projects the states on free atoms' orbitals, made orthogonal by Löwdin's method, and our own script averages over energy, so counts and shares are approximate.", "A shell's centre is the mean energy of the middle 80% of its filled states, over all its element's atoms, and its marks are the means around their 10% and 90% points. Its count includes its share of the bonds, so a formally empty shell has one too.", "In our tests against measurement (in arXiv:1505.05245 and arXiv:2007.11150), r²SCAN put the d states of Zn and Cd 1.6 to 3.2 eV too high.", "Energies are from the Fermi level, and states are counted down to −12 eV, or −17 for Zn 3d. A shell may have gaps between its marks, so its centre is a mean and needn't be a level. Weight in a distant band can pull a mark far out, and the centre too.", "Densities of states are of both spins, and are converged to about 5%, except beside narrow peaks and in dips. Those at the Fermi level are averaged over about 0.1 eV, so beside a steep edge they take in its tail.", "The empty d shell of Ca is projected on for the shares, and not for the counts.", "The d shell of Ca is wide enough to take in part of the neighbours' states, so its weight at the Fermi level can be too high.", "The remaining notes are on the crystal's structure and ground state.", "r²SCAN puts the magnetic metals Cr, Fe and Co too low in energy beside many of their compounds, so one that has been made can seem unstable, most of all where that element is among its competing phases.", "r²SCAN can give a metal moments that are too large, or that the real one lacks, and can choose the wrong order."], "caution": "Some of these results are doubtful; see the notes after them.", "values": {"filled_shells": {"Co 3d": {"electrons_per_atom": 8.0, "centre_eV": -2.18, "lower_mark_eV": -3.9, "upper_mark_eV": -0.8}, "Zn 3d": {"electrons_per_atom": 10.0, "centre_eV": -7.51, "lower_mark_eV": -8.0, "upper_mark_eV": -7.0}}, "states_at_the_fermi_level_per_eV_per_atom": 0.3, "mean_states_per_eV_per_atom_in_ranges_from_the_fermi_level": {"−1.5 to 0 eV": 0.69, "−0.3 to 0 eV": 0.28, "0 to 0.3 eV": 0.39, "0 to 1.5 eV": 0.53}, "shares_at_the_fermi_level_percent": {"Co 3d": 36, "Ca 3d": 10, "Zn 3d": 1, "the rest": 53}, "states_at_the_fermi_level_per_eV_per_atom_of_its_element": {"Ca 3d": 0.4, "Co 3d": 0.34, "Zn 3d": 0.007}}, "structure": {"cell": {"a": 8.668, "c": 4.882}, "sites": [["Ca", "2a", 0, 0, 0], ["Co", "8f", 0.25, 0.25, 0.25], ["Zn", "8i", 0.3367, 0, 0], ["Zn", "8j", 0.2704, 0.5, 0]], "relaxed_in": "r²SCAN", "starting_structure": "a calculated one from the Alexandria database"}, "ground_state": {"method": "r²SCAN", "program": "our DFT code", "energy_above_hull_meV_per_atom": 29, "magnetic_order": "ferromagnetic"}, "notes_on_the_results": {"notes": ["Within 1.5 eV of the Fermi level the density of states, per eV and atom and averaged over about 0.1 eV, is highest (0.92) at −0.90 eV. Within 1.5 eV of the Fermi level it is lowest (0.28) at −0.20 eV.", "The rest of the states lies in shells that aren't named, such as most elements' outer s, or in no orbital, as between the atoms. At the Fermi level it is so large that the named shells are a poor description. Most metals' empty p shells aren't projected on, so their neighbours' counts and shares take in part of that weight."]}, "run_times": {"this_property": ["Our DFT code, r²SCAN single point with density of states, 2 runs (13 atoms, 8×8×8 k-mesh, 16×16×16 k-mesh for the density of states, spin-polarised): 88 to 92 s each on 16 vCPUs (AMD EPYC).", "Of these, the runs added for the analysis of the shells (methods run: r²SCAN) used 23 vCPU-minutes.", "Of these, the runs added for the analysis of the Fermi level (methods run: r²SCAN) used 25 vCPU-minutes.", "A calculation may also rest on runs that weren't added for it."]}}